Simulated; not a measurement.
{"formula": "Fe2(SeO3)3", "space_group": "P6_3/m", "property": "lattice thermal conductivity", "of": {"temperature_K": 600}, "method": {"name": "the phonons' Boltzmann equation with three-phonon, four-phonon and isotope scattering but none by spins, and wave-like tunnelling between branches, on forces from r²SCAN+U", "program": "The DFT code, phono3py 4.13 and FourPhonon 1.3, with our own scripts for the force constants", "known_error": "In our test of r²SCAN near 300 K on 7 crystals with such strongly damped phonons, it was typically a factor of 1.4 from the measured value, and mostly too low. None of those was a metal or a magnet, or held hydrogen."}, "notes": ["The conductivity is a mean over directions, for the perfect lattice as it is at 0 K, whether or not that survives to this temperature.", "The force constants were fitted to the forces in 50 randomly displaced supercells, with Born charges found by perturbation theory with PBEsol+U, on the crystal as relaxed in that, with a U of 3.5 eV on Fe.", "The forces are those of the antiferromagnetic state that was calculated, at 0 K. Heat that the spins carry is left out, and so is their scattering of phonons. That scattering would lower the lattice's part, above all where the spins are disordered. In our test at 300 K, MnF₂, MnO and MnTe, and NiO and Fe₂O₃ with a U, came out at 0.7 to 1.4 times their measured conductivities, but Cr₂O₃ at 3.4 times.", "The strongest bonds set the cubic forces' share, which says little of a loosely held atom.", "The carriers' medians are weighted by the heat that each mode carries, and that of the free path needn't be the product of the other two. These medians follow whichever modes still carry the heat, so more scattering can raise them.", "The carriers' speed along a direction is only its part that way, and the figures that name no direction are of the mean.", "Branches are counted from the lowest at each wavevector.", "The phonons' mesh has 175 wavevectors, and a listed mode's share of the heat is that of all its equivalent wavevectors together. The modes nearest Γ also stand for the longer waves that the mesh misses, so their shares, and those of the lowest frequencies, depend on the mesh. The four-phonon rates are sampled at random, so the lifetime and share of a mode that is scattered mostly that way can be far off.", "Tunnelling between branches is in the conductivity, and is left out of the shares of the heat and of the medians.", "The grains' walls are taken to scatter every phonon. The values by axis within one grain have the bulk crystal's tunnelling.", "An element's sites are numbered in the order in which the structure lists them.", "The heat capacity and the diffusivity too are the vibrations' alone.", "Wavevectors q are in the reciprocal axes of the conventional cell.", "The remaining notes are on the crystal's structure and ground state.", "In our tests on oxides, the gap in r²SCAN with a U missed measured ones by 0.5 eV on average, and was about as often too wide as too narrow.", "r²SCAN+U can choose the wrong magnetic order, or give one to a crystal that really has none."], "caution": "Some of these results are doubtful; see the notes after them.", "values": {"conductivity_W_per_m_K": 1.6, "conductivity_by_axis_W_per_m_K": {"a": 0.99, "b": 0.99, "c": 2.9}, "isotopically_pure_conductivity_W_per_m_K": 1.6, "conductivity_in_100_nm_grains_W_per_m_K": 1.4, "conductivity_by_axis_within_one_100_nm_grain_W_per_m_K": {"a": 0.88, "b": 0.88, "c": 2.5}, "frequency_below_which_heat_is_carried_in_100_nm_grains_cm-1": {"50%": 45, "90%": 156}, "percent_of_heat_by_the_lowest_three_branches_in_100_nm_grains": 71, "lattice_thermal_diffusivity_mm2_per_s": 0.62, "isochoric_heat_capacity_MJ_per_m3_K": 2.65, "heat_carriers": {"median_free_path_nm": 12, "median_speed_km_per_s": 2.3, "median_lifetime_ps": 5.6, "percent_of_heat_capacity_that_carries_half_the_heat": 0.58}, "heat_carriers_along_the_best_direction": {"median_speed_km_per_s": 2.3, "median_lifetime_ps": 4.6, "percent_of_heat_capacity_that_carries_half_the_heat": 0.56}, "heat_carriers_along_the_worst_direction": {"median_speed_km_per_s": 1.4, "median_lifetime_ps": 9.4, "percent_of_heat_capacity_that_carries_half_the_heat": 0.21}, "frequency_below_which_heat_is_carried_cm-1": {"50%": 43, "90%": 138}, "percent_of_heat_by_frequency_cm-1": {"0 to 25": 14, "25 to 50": 49, "50 to 75": 17, "75 to 100": 4, "100 to 125": 3, "125 to 150": 4, "150 to 175": 3, "175 to 200": 1, "200 to 225": 0, "225 to 250": 0, "over 250": 5}, "percent_of_heat_by_branch": {"1": 18, "2": 21, "3": 37, "4": 4, "5": 1, "6": 1, "7 to 84": 18}, "modes_that_carry_the_most_heat": [{"branch": 3, "at": "q = (0, 0, 1/7)", "equivalent_wavevectors": 2, "frequency_cm-1": 34, "speed_km_per_s": 5.2, "lifetime_ps": 29, "percent_of_heat": 10.7}, {"branch": 3, "at": "q = (1/5, 0, 1/7)", "equivalent_wavevectors": 12, "frequency_cm-1": 45, "speed_km_per_s": 4.2, "lifetime_ps": 5.6, "percent_of_heat": 9.8}, {"branch": 3, "at": "q = (1/5, 0, 0)", "equivalent_wavevectors": 6, "frequency_cm-1": 32, "speed_km_per_s": 2.9, "lifetime_ps": 11, "percent_of_heat": 6.0}, {"branch": 2, "at": "q = (1/5, 0, 1/7)", "equivalent_wavevectors": 12, "frequency_cm-1": 29, "speed_km_per_s": 2.4, "lifetime_ps": 10, "percent_of_heat": 5.5}, {"branch": 1, "at": "q = (1/5, 0, 1/7)", "equivalent_wavevectors": 12, "frequency_cm-1": 22, "speed_km_per_s": 2.0, "lifetime_ps": 9.8, "percent_of_heat": 3.8}, {"branch": 2, "at": "q = (1/5, 0, 0)", "equivalent_wavevectors": 6, "frequency_cm-1": 23, "speed_km_per_s": 2.2, "lifetime_ps": 12, "percent_of_heat": 3.8}, {"branch": 1, "at": "q = (1/5, 0, 0)", "equivalent_wavevectors": 6, "frequency_cm-1": 16, "speed_km_per_s": 1.6, "lifetime_ps": 22, "percent_of_heat": 3.3}, {"branch": 3, "at": "q = (1/5, 0, 2/7)", "equivalent_wavevectors": 12, "frequency_cm-1": 72, "speed_km_per_s": 4.4, "lifetime_ps": 1.8, "percent_of_heat": 2.7}], "heat_capacity_weighted_anharmonic_linewidth_percent_of_frequency": 6.9, "cubic_forces_at_classical_thermal_displacements_percent_of_harmonic": 22, "four_phonon_percent_of_heat_carrying_phonons_scattering": 24, "tunnelling_percent_of_conductivity": 30}, "structure": {"cell": {"a": 7.942, "c": 7.371}, "sites": [["Fe", "4f", "1/3", "2/3", 0.0467], ["Se", "6h", 0.3056, 0.0331, 0.25], ["O", "6h", 0.1203, 0.5221, 0.25], ["O", "12i", 0.1781, 0.7599, 0.5706]], "relaxed_in": "r²SCAN+U (U = 2.5 eV on Fe)", "starting_structure": "a measured one from the Crystallography Open Database"}, "ground_state": {"method": "r²SCAN+U", "program": "dft", "energy_above_hull_meV_per_atom": 0, "magnetic_order": "antiferromagnetic"}, "notes_on_the_results": {"notes": ["The conductivity would be 26% higher without four-phonon scattering, and unchanged in the relaxation-time approximation.", "Our own correction for the longest sound waves, which phono3py's mesh samples poorly, gives 11% of the conductivity.", "Tunnelling isn't calculated again for the mean values without four-phonon scattering, with one isotope of each element and in grains, but is held at 0.49 W/(m K).", "By the fitted force constants, the lowest optical mode at Γ is 76 cm⁻¹, with 62% of its kinetic energy on O (55% on O2), 23% on Fe and 15% on Se; and the lowest mode of the waves that double the cell, at M, is 30 cm⁻¹, moving the atoms mostly perpendicular to c, with 46% of its kinetic energy on Se, 29% on O (20% on O2) and 26% on Fe. Under 40 cm⁻¹ the fit can be off by tens of cm⁻¹, and can hide a weak instability.", "At 600 K its phonons are strongly damped. Heat then also shifts their frequencies, which is left out, and can change the value by a third or more.", "A separate calculation of its harmonic spectrum, by frozen waves, found no imaginary mode at its own wavevectors."]}, "run_times": {"this_property": ["Drawing of randomly displaced supercells: 2 s on 4 vCPUs (AMD EPYC).", "r²SCAN+U single point, 54 runs (spin-polarised): from 17 s (84 atoms, 2 k-points) to 1.8 min (140 atoms, 6 k-points) on 16 vCPUs, summing to 44 min.", "PBEsol+U single point (28 atoms, 3×3×3 k-mesh, spin-polarised): 19 s on 4 vCPUs (AMD EPYC).", "PBEsol+U single point (28 atoms, 5×5×5 k-mesh, spin-polarised): 20 s on 16 vCPUs (AMD EPYC).", "PBEsol+U relaxation (28 atoms, 3×3×3 k-mesh, spin-polarised, 6 steps): 15 s on 16 vCPUs (AMD EPYC).", "PBEsol+U single point with band energies, 4 runs (28 atoms, 5×5×5 k-mesh, spin-polarised): from 23 s (bands at 21 k-points) to 45 s (bands at 59 k-points) on 16 vCPUs (AMD EPYC), summing to 2.1 min.", "PBEsol+U DFPT permittivity and Born charges with their ground state (28 atoms, 4×4×4 k-mesh, 4×4×4 k-mesh for the field's response in a reduced basis, spin-polarised): 8.4 min on 32 vCPUs (AMD EPYC).", "phono3py and FourPhonon, phonon Boltzmann transport with three-phonon scattering and randomly sampled four-phonon processes, after a fit of force constants to given forces (28 atoms, 175 three-phonon q-points): 2.9 min on 16 vCPUs (AMD EPYC).", "Together these used 18 vCPU-hours."]}}